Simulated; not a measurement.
{"formula": "Nb2Ir2GaSb", "space_group": "I-42d", "property": "point defect", "of": {"defect": "Ge on Sb's site"}, "method": {"name": "HSE06 supercell at one k-point, with the atoms held where r²SCAN left them after a search in PBEsol, and corrected for its size", "program": "VASP 6.6.1, with our DFT code for the band gap and the permittivities, and pydefect 0.10.1 for the correction"}, "notes": ["Charges from +1 to −1 were calculated, in a supercell of 60 atoms whose images lie 11.4 Å apart. There, at one mean-value k-point, away from Γ, VASP relaxed eight defect structures with PBEsol, and then, with r²SCAN, the best at each charge that the defect held. A relaxation stops, often at its first step in the second functional, once it is predicted to gain under 4 meV more in the first or 8 meV in the second, and that gain is counted. One that runs out of steps may have up to 50 meV left. The size correction (after Kumagai and Oba) uses a static permittivity of 28, from our DFT code's perturbation theory with r²SCAN. That functional gives this crystal a direct gap of only 0.55 eV, so the permittivity is a rough one, from a coarse k-mesh that avoids the points of high symmetry.", "This method can miss carriers that trap themselves on low-spin Co in its oxides, so it may miss one on Ir here, and a shallow level may in truth be deep.", "Only the nearest neighbours are listed, so longer bonds may be left out.", "A shallow level's depth isn't the hybrid's own, since the model takes its mass and permittivity from the study in r²SCAN.", "The remaining notes are on the crystal's structure and ground state.", "In an intermetallic compound, boride, carbide or silicide of a transition metal, the gap in r²SCAN can be too wide as well as too narrow."], "caution": "Some of these results are doubtful; see the notes after them.", "structure": {"cell": {"a": 6.107, "c": 12.198}, "sites": [["Nb", "8c", 0, 0, 0.2445], ["Ir", "8d", 0.2458, 0.25, 0.125], ["Ga", "4a", 0, 0, 0], ["Sb", "4b", 0, 0, 0.5]], "relaxed_in": "r²SCAN", "starting_structure": "a calculated one from the Open Quantum Materials Database"}, "values": {"host_band_gap_eV": 0.97, "stable_charges": [0, -1], "transition_levels": [{"charges": "0/-1", "above_valence_band_eV": 0.0, "below_conduction_band_eV": 0.97, "kind": "shallow acceptor"}]}, "ground_state": {"method": "r²SCAN", "program": "our DFT code", "energy_above_hull_meV_per_atom": 0, "magnetic_order": "none"}, "notes_on_the_results": {"notes": ["VASP then ran HSE06 on two of the defect's structures and on the perfect cell, with the atoms held. Those are the states that were stable in r²SCAN or might become so, and the hybrid hasn't tested any other charge. The valence-band top is the perfect cell's highest level, moved by r²SCAN's step from its k-point to the true top, and the gap of 1.0 eV is HSE06's by our DFT code. These values leave out spin–orbit coupling, which narrows the ground state's gap by 0.02 eV.", "As the Fermi level rises through the gap, the defect's charge goes from 0 to −1. (0/−1) is shallow: no deeper state of its hole was found, and a hydrogen-like model with a calculated band mass of 0.47 free-electron masses binds it by under 0.01 eV. No positive state was found to be stable in the gap.", "Counting from the valence-band top, the study from r²SCAN's energies, in the same gap, has (0/−1) shallow, under 0.01 eV from the valence-band top by a hydrogen-like model.", "At a charge of −1, it has 4 Ir at 2.61 Å and 6 Nb at 3.01 to 3.07 Å, where Sb had 4 Ir at 2.66 Å and 6 Nb at 3.05 to 3.12 Å.", "In HSE06 some of the charge is in a band at a charge of 0, so that state is left out.", "These further numbers aren't settled. A state at a charge of 0 isn't counted, since some of the charge is in a band. If it is counted, then by HSE06's own states, at 0 and −1, (0/−1) lies 0.04 eV above the valence-band top. The energy of so spread a hole depends on the cell. At its one k-point, the perfect crystal's highest filled level lies 0.18 eV below the valence-band top, and the hole gains up to 0.12 eV by exchange with itself."], "on_the_method": {"known_error": "Only two deep acceptors' levels were checked, which were 0.06 and 0.13 eV deeper than measured."}}, "run_times": {"this_property": ["Our DFT code, r²SCAN single point (12 atoms, 36 k-points): 15 s on 4 vCPUs (Intel Xeon).", "Our DFT code, HSE06 single point with band energies (12 atoms, 75 k-points, bands at 4 k-points): 89 s on 16 vCPUs (AMD EPYC).", "Our DFT code, r²SCAN single point with band energies (12 atoms, 75 k-points, bands at 4 k-points): 15 s on 4 vCPUs (Intel Xeon).", "Our DFT code, r²SCAN DFPT permittivity and Born charges with their ground state (12 atoms, 32 k-points): 17 min on 4 vCPUs (Intel Xeon).", "Our DFT code, r²SCAN DFPT Γ-point phonons with their ground state (12 atoms, 32 k-points): 15 min on 16 vCPUs (Intel Xeon).", "pydefect, finite-size charge corrections, 8 runs: 2 s each on 4 vCPUs (AMD EPYC), summing to 16 s.", "Its runs, timed or not, include those on the perfect crystal, and the semilocal search for the defect's structures."]}}